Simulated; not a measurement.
{"formula": "TaMoN", "space_group": "P4/nmm", "property": "core-level shift in X-ray photoemission", "of": {"line": "N 1s", "reference": "TiN, in space group 225"}, "method": {"name": "r²SCAN without spin–orbit coupling, with a core electron lifted to the Fermi level on one atom in a supercell of 48 atoms, and the valence electrons relaxed (ΔSCF). Our own script subtracts the reference crystal's result", "program": "VASP 6.6.1", "known_error": "In our tests on 43 lines of metals it missed the measured shifts by 0.3 eV on average, and Pd's and Pt's in intermetallics were about 0.6 too high."}, "notes": ["A positive shift is a higher binding energy than the reference's. The initial-state part is from the level's depth in the ground state, and the screening part is positive where the hole is screened less well than in the reference. Satellites, vibrations and surfaces are left out.", "The level's depth is from the crystal's own cell, and the screening part from two runs of the supercell with the same settings, with the hole and without. There the hole's atom is a species of its own, and the others may have softer PAW files.", "The reference was calculated at its measured structure."], "structure": {"origin_choice": 2, "cell": {"a": 3.077, "c": 7.813}, "sites": [["Ta", "2c", 0.25, 0.25, 0.1663], ["Mo", "2c", 0.25, 0.25, 0.597], ["N", "2c", 0.25, 0.25, 0.8768]], "relaxed_in": "r²SCAN", "starting_structure": "a measured one from the Crystallography Open Database"}, "values": {"binding_energy_from_the_fermi_level_eV": 397.92, "binding_energy_shift_eV": 0.75, "initial_state_part_eV": 0.59, "screening_part_eV": 0.16, "counted_from": "the Fermi level", "reference_counted_from": "the Fermi level"}, "ground_state": {"method": "r²SCAN", "program": "our DFT code", "energy_above_hull_meV_per_atom": 19, "magnetic_order": "none"}, "run_times": {"this_property": ["VASP, r²SCAN ground state with its core levels, 2 runs: 46 s (2 atoms, 22×22×22 k-mesh) and 77 s (6 atoms, 1,152 k-points) on 16 vCPUs (AMD EPYC).", "VASP, r²SCAN ΔSCF core-level binding energy from a ground state and a core-hole run, 2 runs: 5.8 min (48 atoms, 36 k-points) and 6.1 min (54 atoms, 4×4×4 k-mesh) on 16 vCPUs (AMD EPYC).", "Together these used 3.7 vCPU-hours.", "Its runs, timed or not, include those on its reference."]}}